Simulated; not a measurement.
{"material": "amorphous SiO₂/largely crystalline HfO₂ with an oxide layer of 50% Ca and 50% Sm", "family": "dipole layers between amorphous silica and largely crystalline hafnia", "design": {"dopant": "Sm", "codopant": "Ca", "share": 50}, "added_cations_1e14_per_cm2": {"Ca": 3.63, "Sm": 3.63}, "method": "Learned potentials made this structure. NEP89 quenched the two films, and PET-MAD relaxed them, and then, with every mass set to 25 u, melted the middle of the stack at 5000 K, held it at 3200 K for 4.5 ps, cooled it to 1400 K in 9 ps and then to 100 K, and relaxed it. r²SCAN in our DFT code at 500 eV (PAW, Γ point, dipole correction) then relaxed it for up to 12 steps, towards 0.12 eV/Å. Atoms tagged 0 stayed where the potentials put them, and those tagged 2 moved as one body. The undoped stacks' and crystalline oxides' values were calculated beforehand in our DFT code, with the same PAW files. A threshold shift is the vacuum step of a blank, which is the same stack with a layer of HfO₂, less this stack's. The learned potential is poor for open 4f shells, so it melted Y in place of Sm, and only the DFT relaxation tells the two apart. There Sm is trivalent, with its 4f electrons held in the core, so their levels are left out of the gap.", "check_against_measurements": "This method missed its check: for six elements, differences between mean shifts were 0.32 V off, where 0.25 was allowed and predicting no change gives 0.44. That supports a large change's direction, and not its size. The other quantities are unchecked. No measured shift was compared for Ca. No measured shift was compared for Sm.", "limits": "There is no silicon channel, gate metal or fixed charge, and the layer was put at the interface by hand. The potentials have no explicit long-range electrostatics. PET-MAD's energies favour large dipoles more than r²SCAN's do, so it probably exaggerates differences between layers. The slab's free faces can set its gap. The melt's height is fixed by an assumed volume for each oxide, which the added thickness mostly repeats.", "note": "This is one small glass. Its step scatters from glass to glass by 0.6 to 1.2 V, depending on the layer, so only the mean of many is a prediction. A state's shares are as our DFT code divides it among the atoms, and another division would give other shares.", "caution": "Some of these results are doubtful; see the notes after them.", "zero_of_the_shifts": "The blank only adds HfO₂ to HfO₂, which should shift nothing, yet its vacuum step lies 0.26 ± 0.05 V from that of the stack with no layer, for an unknown cause. So the zero of these shifts is unsure by about that much, and those from the blank were mostly more negative than the measured ones.", "threshold_shift_of_all_cells_V": {"mean": -0.645, "standard_error": 0.078, "cells": 128, "mean_from_the_stack_with_no_layer": -0.38}, "r2SCAN": {"vacuum_step_hafnia_less_silica_eV": -0.806, "slab_gap_eV": 4.291, "highest_filled_state_shares": {"O": 0.95, "Si": 0.01, "Hf": 0.03, "Ca": 0.0, "Sm": 0.01}, "lowest_empty_state_shares": {"O": 0.45, "Si": 0.0, "Hf": 0.5, "Ca": 0.03, "Sm": 0.02}, "threshold_shift_V": -0.622, "largest_force_left_eV_per_angstrom": 0.081, "dopants": {"Ca": {"effective_coordination_number": 5.01, "oxygen_bond_angstrom": 2.32, "share_of_its_oxygens_on_Si": 0.56, "share_of_its_oxygens_on_Hf": 0.56}, "Sm": {"effective_coordination_number": 6.07, "oxygen_bond_angstrom": 2.37, "share_of_its_oxygens_on_Si": 0.27, "share_of_its_oxygens_on_Hf": 0.77}}, "Si_O_Si_bridges": 43, "oxygens_on_one_Si": 10, "O_O_bonds": 0}, "structure_from_the_learned_potentials": {"cell_angstrom": [10.5, 10.5, 29.0], "elements": "O Si Si Si O O O Si O O O Si Si O Si O Si Si Si O Si O O Si O O O Si Si O O O O O Si O O Si O O Si O O O O Si O O Si O O O O Si O Si O O O Si Si O O Si O O O O O O O O O O O O O O O Hf O O O Hf O O O Hf O O Hf O Hf O O O O Hf O O O Hf O O Hf O O Hf Hf Hf O O O Hf O Hf O O O O O Hf Hf Hf Hf O O O Hf Hf O O Hf O O O Hf Hf Hf O Hf O O O Ca Ca O O Sm Sm Sm O O O O O Ca Ca O O O Sm", "tags": "001111000001101110010001101001100011101001111100110101001111100011011110122121111112121212212111211222211221211221212212121221111222122211212221111111111111111111", "positions_angstrom": [[3.377, 3.662, 5.953], [4.443, 4.417, 6.937], [7.268, 6.727, 9.083], [4.11, 8.84, 11.872], [0.509, 9.039, 12.141], [2.92, 8.116, 11.109], [4.053, 10.207, 8.402], [3.452, 9.07, 7.399], [10.32, 10.194, 5.766], [0.429, 7.787, 7.05], [9.6, 4.135, 7.264], [6.08, 7.115, 13.233], [5.011, 0.242, 9.579], [0.727, 4.237, 5.309], [5.284, 4.309, 12.65], [2.558, 3.014, 10.202], [1.33, 7.864, 11.422], [1.226, 7.245, 8.398], [0.24, 4.218, 8.383], [4.684, 4.106, 11.143], [5.361, 7.169, 6.881], [0.87, 9.965, 8.221], [9.397, 2.346, 5.276], [7.867, 9.659, 10.1], [0.747, 1.175, 10.126], [4.699, 8.564, 6.494], [8.671, 2.209, 11.589], [9.644, 3.925, 5.677], [10.428, 0.563, 8.896], [1.362, 6.631, 12.519], [9.09, 10.393, 9.418], [4.219, 6.012, 6.814], [7.773, 5.666, 7.909], [6.551, 6.678, 5.889], [1.672, 2.06, 11.138], [6.903, 4.225, 12.468], [10.058, 3.652, 9.72], [0.819, 9.331, 6.721], [9.458, 0.629, 13.664], [2.749, 7.837, 8.236], [1.814, 3.294, 6.156], [8.003, 8.06, 9.735], [3.67, 9.384, 13.313], [5.502, 8.016, 12.01], [4.826, 3.21, 13.69], [1.314, 6.497, 14.162], [6.019, 4.172, 6.544], [0.948, 5.666, 8.494], [8.224, 1.023, 12.649], [4.931, 1.849, 9.77], [9.992, 1.498, 7.643], [6.534, 10.257, 9.402], [1.41, 1.772, 5.745], [4.104, 3.258, 9.888], [2.364, 9.515, 6.27], [7.235, 5.285, 6.399], [5.093, 5.822, 13.25], [2.544, 1.236, 12.161], [0.726, 7.641, 9.918], [9.761, 3.393, 11.299], [7.784, 5.395, 11.815], [4.112, 3.984, 8.461], [5.928, 7.349, 8.409], [10.37, 1.303, 6.062], [7.166, 5.742, 10.364], [0.638, 2.974, 12.004], [1.483, 3.366, 7.754], [7.96, 10.081, 11.713], [4.558, 10.161, 11.021], [9.286, 4.858, 11.824], [1.188, 4.982, 14.637], [8.346, 4.826, 5.283], [9.892, 4.293, 18.581], [3.293, 5.279, 21.907], [10.292, 0.028, 21.904], [5.679, 9.394, 16.69], [6.792, 7.806, 21.717], [4.828, 3.528, 19.337], [7.288, 4.231, 18.874], [3.313, 7.337, 19.29], [5.089, 6.301, 20.043], [1.493, 1.296, 20.119], [4.865, 8.781, 19.544], [10.293, 3.805, 23.292], [2.78, 8.374, 17.699], [8.541, 2.511, 23.664], [8.59, 1.568, 20.023], [1.542, 1.141, 22.186], [1.869, 3.127, 18.386], [5.042, 7.763, 23.672], [3.293, 3.803, 23.289], [3.548, 0.743, 18.113], [5.044, 1.14, 22.186], [10.348, 8.346, 18.216], [1.521, 6.564, 19.994], [5.148, 1.147, 20.104], [3.291, 2.552, 21.703], [9.683, 1.147, 15.858], [4.286, 0.76, 15.201], [1.546, 4.951, 23.723], [3.292, 0.025, 21.901], [8.543, 6.397, 22.204], [1.542, 2.511, 23.657], [6.353, 4.438, 16.469], [1.04, 8.19, 16.566], [8.543, 10.208, 23.72], [10.293, 5.281, 21.911], [6.693, 7.658, 19.653], [10.292, 9.06, 23.299], [2.784, 1.339, 16.32], [3.598, 5.828, 17.905], [5.043, 2.51, 23.658], [10.285, 2.556, 21.705], [8.311, 4.422, 17.132], [5.043, 4.95, 23.722], [10.275, 6.415, 18.876], [10.284, 7.808, 21.718], [8.54, 7.764, 23.679], [6.893, 1.298, 13.501], [6.791, 2.554, 21.704], [6.457, 1.546, 17.799], [8.542, 1.144, 22.189], [6.731, 2.46, 19.575], [5.045, 6.392, 22.2], [6.794, 3.803, 23.292], [8.518, 6.733, 20.001], [3.793, 3.086, 16.394], [10.143, 1.227, 17.874], [5.441, 10.317, 18.374], [3.293, 9.059, 23.296], [6.795, 5.279, 21.909], [1.544, 10.206, 23.717], [0.035, 2.514, 19.319], [5.042, 10.206, 23.718], [1.54, 7.764, 23.671], [8.544, 4.952, 23.724], [5.397, 5.086, 18.164], [3.288, 2.211, 19.514], [6.793, 9.058, 23.298], [2.568, 7.108, 15.102], [1.543, 6.394, 22.2], [6.794, 0.026, 21.904], [3.29, 7.804, 21.715], [7.399, 9.32, 18.75], [9.518, 9.973, 19.377], [4.642, 1.076, 12.92], [7.644, 6.737, 12.768], [1.978, 9.864, 15.735], [5.894, 2.453, 15.542], [2.233, 4.696, 16.489], [7.587, 8.214, 16.549], [8.465, 2.737, 15.949], [6.373, 6.843, 17.868], [1.019, 1.798, 15.432], [9.16, 9.682, 15.934], [6.226, 7.872, 14.632], [1.37, 0.049, 13.558], [9.197, 8.686, 13.408], [8.803, 6.288, 16.978], [0.973, 6.268, 17.276], [0.15, 7.553, 14.727], [4.018, 8.811, 15.43]]}, "structure_after_r2SCAN": {"cell_angstrom": [10.5, 10.5, 29.0], "elements": "O Si Si Si O O O Si O O O Si Si O Si O Si Si Si O Si O O Si O O O Si Si O O O O O Si O O Si O O Si O O O O Si O O Si O O O O Si O Si O O O Si Si O O Si O O O O O O O O O O O O O O O Hf O O O Hf O O O Hf O O Hf O Hf O O O O Hf O O O Hf O O Hf O O Hf Hf Hf O O O Hf O Hf O O O O O Hf Hf Hf Hf O O O Hf Hf O O Hf O O O Hf Hf Hf O Hf O O O Ca Ca O O Sm Sm Sm O O O O O Ca Ca O O O Sm", "tags": "001111000001101110010001101001100011101001111100110101001111100011011110122121111112121212212111211222211221211221212212121221111222122211212221111111111111111111", "positions_angstrom": [[3.377, 3.662, 5.953], [4.443, 4.417, 6.937], [7.246, 6.701, 9.091], [3.945, 8.706, 11.794], [0.359, 8.981, 12.104], [2.745, 7.97, 11.064], [4.053, 10.207, 8.402], [3.452, 9.07, 7.399], [10.32, 10.194, 5.766], [0.429, 7.787, 7.05], [9.6, 4.135, 7.264], [5.88, 6.999, 13.199], [4.978, 0.212, 9.598], [0.727, 4.237, 5.309], [5.161, 4.196, 12.648], [2.486, 3.052, 10.172], [1.14, 7.794, 11.363], [1.226, 7.245, 8.398], [0.24, 4.218, 8.383], [4.61, 4.118, 11.114], [5.361, 7.169, 6.881], [0.87, 9.965, 8.221], [9.397, 2.346, 5.276], [7.855, 9.642, 10.055], [0.699, 1.181, 10.136], [4.699, 8.564, 6.494], [8.61, 2.186, 11.546], [9.644, 3.925, 5.677], [10.428, 0.563, 8.896], [1.029, 6.513, 12.369], [9.078, 10.368, 9.368], [4.219, 6.012, 6.814], [7.773, 5.666, 7.909], [6.551, 6.678, 5.889], [1.616, 2.099, 11.119], [6.784, 4.14, 12.465], [10.035, 3.67, 9.72], [0.819, 9.331, 6.721], [9.395, 0.611, 13.607], [2.749, 7.837, 8.236], [1.814, 3.294, 6.156], [7.975, 8.036, 9.74], [3.462, 9.28, 13.205], [5.309, 7.847, 11.938], [4.671, 3.042, 13.602], [0.911, 6.335, 14.007], [6.019, 4.172, 6.544], [0.948, 5.666, 8.494], [8.164, 0.989, 12.588], [4.842, 1.809, 9.849], [9.992, 1.498, 7.643], [6.511, 10.274, 9.405], [1.41, 1.772, 5.745], [4.046, 3.251, 9.884], [2.364, 9.515, 6.27], [7.235, 5.285, 6.399], [4.931, 5.687, 13.278], [2.487, 1.232, 12.096], [0.583, 7.674, 9.837], [9.695, 3.389, 11.288], [7.653, 5.324, 11.822], [4.112, 3.984, 8.461], [5.928, 7.349, 8.409], [10.37, 1.303, 6.062], [7.1, 5.7, 10.35], [0.57, 2.974, 11.999], [1.483, 3.366, 7.754], [7.928, 10.056, 11.659], [4.463, 10.019, 10.964], [9.165, 4.818, 11.837], [0.786, 4.808, 14.412], [8.346, 4.826, 5.283], [9.529, 4.026, 18.46], [2.845, 4.998, 21.784], [9.844, -0.253, 21.781], [5.395, 9.322, 16.6], [6.343, 7.526, 21.594], [4.41, 3.27, 19.228], [6.835, 4.011, 18.713], [2.868, 7.058, 19.091], [4.604, 5.983, 19.893], [1.07, 0.993, 20.014], [4.425, 8.462, 19.37], [9.844, 3.524, 23.17], [2.314, 8.175, 17.529], [8.093, 2.231, 23.541], [8.164, 1.322, 19.91], [1.094, 0.861, 22.064], [1.461, 2.876, 18.384], [4.593, 7.483, 23.55], [2.845, 3.523, 23.167], [3.215, 0.495, 18.009], [4.596, 0.86, 22.064], [9.794, 8.116, 18.042], [1.084, 6.313, 19.85], [4.746, 0.892, 20.003], [2.843, 2.272, 21.581], [9.582, 0.968, 15.818], [3.94, 0.618, 15.049], [1.098, 4.671, 23.601], [2.844, -0.255, 21.778], [8.094, 6.116, 22.081], [1.093, 2.23, 23.535], [6.077, 4.184, 16.252], [0.55, 8.069, 16.397], [8.094, 9.927, 23.598], [9.845, 5.0, 21.788], [6.219, 7.242, 19.503], [9.843, 8.78, 23.177], [2.554, 1.219, 16.27], [3.149, 5.598, 17.697], [4.594, 2.229, 23.536], [9.837, 2.276, 21.583], [7.949, 4.159, 17.04], [4.595, 4.67, 23.6], [9.845, 6.182, 18.721], [9.835, 7.527, 21.595], [8.091, 7.484, 23.556], [6.798, 1.167, 13.409], [6.343, 2.274, 21.582], [6.13, 1.305, 17.756], [8.094, 0.864, 22.067], [6.304, 2.27, 19.487], [4.596, 6.112, 22.078], [6.346, 3.523, 23.169], [8.079, 6.421, 19.872], [3.588, 2.968, 16.492], [9.802, 0.911, 17.834], [5.132, 10.043, 18.369], [2.844, 8.779, 23.173], [6.346, 4.999, 21.786], [1.095, 9.926, 23.595], [-0.382, 2.234, 19.269], [4.593, 9.926, 23.596], [1.091, 7.484, 23.548], [8.096, 4.672, 23.602], [4.892, 4.707, 17.856], [2.882, 1.937, 19.437], [6.344, 8.778, 23.176], [2.108, 7.038, 14.913], [1.094, 6.113, 22.078], [6.345, -0.254, 21.781], [2.842, 7.524, 21.593], [6.982, 8.993, 18.728], [9.112, 9.682, 19.366], [4.532, 0.934, 12.826], [7.457, 6.657, 12.772], [1.486, 9.86, 15.636], [5.766, 2.103, 15.479], [1.635, 4.338, 16.389], [7.33, 8.021, 16.507], [8.237, 2.435, 15.912], [5.883, 6.531, 17.674], [0.812, 2.001, 15.603], [9.046, 9.476, 15.757], [5.948, 7.8, 14.567], [1.269, -0.008, 13.401], [8.984, 8.667, 13.364], [8.431, 6.013, 16.926], [0.548, 6.131, 17.117], [-0.31, 7.302, 14.595], [3.666, 8.633, 15.391]]}, "notes_on_the_results": {"known_limit": "Where our DFT code holds a lanthanide's 4f shell in the core, it uses pslibrary's PAW files with an added f projector. That projector was set by agreement with VASP, so a repeat in VASP isn't wholly independent. "}, "run_times": ["melt and quench of 2 cells with the learned potential PET-MAD, 64 runs (162 atoms): 2,143 to 5,808 s each on 4 vCPUs (AMD EPYC, Intel Xeon).", "r²SCAN relaxation in our DFT code, 128 runs (162 atoms): 126 to 911 s each on 16 vCPUs (AMD EPYC, Intel Xeon).", "HSE06 single point in our DFT code, 4 runs (162 atoms): 661 to 1,191 s each on 16 vCPUs (AMD EPYC, Intel Xeon)."]}